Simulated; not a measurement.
{"formula": "BaAs3", "space_group": "C2/m", "property": "orbital make-up of the electronic states", "method": {"name": "r²SCAN+rVV10, with Löwdin's projections of the states", "program": "our DFT code", "known_error": "In our tests on 61 crystals, our DFT code and VASP agreed within 0.05 eV on a centre and 1 point on a share nine times in ten, but another choice of orbitals often changes a share by 10 to 60% of itself, and typically moves a centre by 0.1 eV, or by 0.3 for an early metal's d and 0.7 for a metal's p."}, "notes": ["Our DFT code projects the states on free atoms' orbitals, made orthogonal by Löwdin's method, and our own script averages over energy, so counts and shares are approximate.", "A shell's centre is the mean energy of the middle 80% of its filled states, over all its element's atoms, and its marks are the means around their 10% and 90% points. Its count includes its share of the bonds, so a formally empty shell has one too.", "Energies are from the Fermi level, and states are counted down to −17 eV. A shell may have gaps between its marks, so its centre is a mean and needn't be a level. Weight in a distant band can pull a mark far out, and the centre too.", "Densities of states are of both spins, and are converged to about 5%, except beside narrow peaks and in dips. Those at the Fermi level are averaged over about 0.1 eV, so beside a steep edge they take in its tail.", "The rest of the states lies in shells that aren't named, such as most elements' outer s, or in no orbital, as between the atoms. Most metals' empty p shells aren't projected on, so their neighbours' counts and shares take in part of that weight.", "The empty d shell of Ba is projected on for the shares, and not for the counts.", "The d shell of Ba is wide enough to take in part of the neighbours' states, so its weight at the Fermi level can be too high.", "These states are calculated without spin–orbit coupling, which would split Ba 5p."], "caution": "The crystal's structure or ground state is in some doubt; see the notes after the results.", "values": {"filled_shells": {"Ba 5p": {"electrons_per_atom": 6.0, "centre_eV": -13.91, "lower_mark_eV": -14.4, "upper_mark_eV": -12.9}, "As 4s": {"electrons_per_atom": 1.7, "centre_eV": -11.26, "lower_mark_eV": -14.4, "upper_mark_eV": -6.4}, "As 4p": {"electrons_per_atom": 3.7, "centre_eV": -3.49, "lower_mark_eV": -8.6, "upper_mark_eV": -1.3}}, "states_at_the_fermi_level_per_eV_per_atom": 0.058, "mean_states_per_eV_per_atom_in_ranges_from_the_fermi_level": {"−1.5 to 0 eV": 0.3, "−0.3 to 0 eV": 0.054, "0 to 0.3 eV": 0.068, "0 to 1.5 eV": 0.46}, "shares_at_the_fermi_level_percent": {"As 4p": 73, "Ba 5d": 15, "As 4s": 8, "the rest": 4}, "states_at_the_fermi_level_per_eV_per_atom_of_its_element": {"Ba 5d": 0.034, "As 4s": 0.006, "As 4p": 0.056}}, "structure": {"cell": {"a": 10.165, "b": 7.787, "c": 6.044, "beta": 113.41}, "sites": [["Ba", "4i", 0.1633, 0, 0.3372], ["As", "4i", 0.4953, 0, 0.2028], ["As", "8j", 0.1391, 0.235, 0.8171]], "relaxed_in": "r²SCAN+rVV10", "starting_structure": "a calculated one from the Materials Project"}, "ground_state": {"method": "r²SCAN+rVV10", "program": "our DFT code", "energy_above_hull_meV_per_atom": 0, "magnetic_order": "none"}, "notes_on_the_results": {"notes": ["Within 1.5 eV of the Fermi level the density of states, per eV and atom and averaged over about 0.1 eV, is highest (0.89) at −1.35 eV. It stays above half of that from −1.48 to −1.07 eV. Within 1.5 eV of the Fermi level it is lowest (0.046) at +0.05 eV.", "The remaining notes are on the crystal's structure and ground state.", "Learned potentials relaxed some other structures of this formula and put them higher, and DFT didn't calculate them, so one may still be lower.", "The ground state's bands, in r²SCAN+rVV10, touch or overlap only slightly, and that functional can close a real gap."]}, "run_times": {"this_property": ["Our DFT code, r²SCAN+rVV10 single point with density of states, 2 runs (8 atoms, 252 k-points, 1,452-point k-mesh for the density of states): 41 to 46 s each on 16 vCPUs (AMD EPYC).", "Of these, the runs added for the analysis of the shells used 11 vCPU-minutes.", "Of these, the runs added for the analysis of the Fermi level used 12 vCPU-minutes."]}}